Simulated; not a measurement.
{"formula": "Mg3Sb2", "space_group": "P-3m1", "property": "point defect", "of": {"defect": "Tm on Mg's site", "site": ["Mg", "1a", 0, 0, 0]}, "method": {"name": "HSE06 supercell at one k-point, with the atoms held where r²SCAN+rVV10 left them after a search in PBEsol, and corrected for its size, with the 4f electrons of Tm held in the core, as many as Tm³⁺ has", "program": "VASP 6.6.1, with our DFT code for the band gap and the permittivities, and pydefect 0.10.1 for the correction", "known_error": "This sort of defect wasn't checked systematically, but donors' levels deeper than 0.1 eV were 0.3 eV from measured ones on average, and anion vacancies' 0.5 eV; any level at which the 4f shell of Tm gains or loses an electron is missing, and so is any charge that needs one."}, "notes": ["Charges from +1 to −1 were calculated, in a supercell of 50 atoms whose images lie 10.7 Å apart. There, at one mean-value k-point, away from Γ, VASP relaxed eleven defect structures with PBEsol, and then, with r²SCAN+rVV10, the best at each charge that the defect held. A relaxation stops, often at its first step in the second functional, once it is predicted to gain under 4 meV more in the first or 8 meV in the second, and that gain is counted. One that runs out of steps may have up to 50 meV left. The size correction (after Kumagai and Oba) uses a static permittivity of 25 to 27 by axis. Of two sites it is on the one that is lowest at a charge of +1, by 0.79 eV in PBEsol. Its other charges were started only there, and on another site its levels may differ.", "Only the nearest neighbours are listed, so longer bonds may be left out.", "The remaining notes are on the crystal's structure and ground state.", "A real form can lie above another if it is made at high pressure or temperature. DFT can also misrank two forms, as r²SCAN puts rutile above anatase, and hcp Co above bcc.", "Without spin–orbit coupling, a narrow gap in r²SCAN+rVV10 of a compound of Sb, Te, Hg or Tl can be too wide as well as too narrow.", "With spin–orbit coupling a gap in r²SCAN+rVV10 is usually too narrow, so it needn't be nearer the real one than the gap without."], "caution": "Some of these results are doubtful; see the notes after them.", "values": {"host_band_gap_eV": 0.62, "stable_charges": [1, 0], "transition_levels": [{"charges": "+1/0", "above_valence_band_eV": null, "below_conduction_band_eV": null}]}, "structure": {"cell": {"a": 4.554, "c": 7.216}, "sites": [["Mg", "1a", 0, 0, 0], ["Mg", "2d", "1/3", "2/3", 0.3666], ["Sb", "2d", "1/3", "2/3", 0.7721]], "relaxed_in": "r²SCAN+rVV10", "starting_structure": "a measured one from the Crystallography Open Database"}, "ground_state": {"method": "r²SCAN+rVV10", "program": "our DFT code", "energy_above_hull_meV_per_atom": 7, "magnetic_order": "none"}, "notes_on_the_results": {"notes": ["VASP then ran HSE06 on three of the defect's structures and on the perfect cell, with the atoms held. Those are the states that were stable in r²SCAN or might become so, and the hybrid hasn't tested any other charge. The valence-band top is the perfect cell's highest level, moved by r²SCAN's step from its k-point to the true top, and the gap of 0.6 eV is HSE06's by our DFT code. These values leave out spin–orbit coupling, which narrows the ground state's gap by 0.12 eV.", "A carrier is widely spread in the hybrid. In so small a cell its exchange with itself and the size correction then make its level too deep, so that isn't settled.", "As the Fermi level rises through the gap, the defect's charge goes from +1 to 0. (+1/0) isn't settled, and came out 0.59 eV above the valence-band top and 0.03 eV below the conduction-band bottom. No negative state was found to be stable in the gap (though the crossing (0/−1) lies only 0.16 eV inside the conduction band).", "Counting from the valence-band top, the study from r²SCAN+rVV10's energies, in the same gap, has (+1/0) at 0.59 eV.", "At a charge of +1, it has 6 Sb at 3.11 Å and 6 Mg at 3.74 to 3.77 Å, where Mg had 6 Sb at 3.10 Å and 6 Mg at 3.73 Å. At a charge of 0, with one unpaired electron and 37% of the atoms' spin on one Tm and two Mg, it has 6 Sb at 3.10 Å and 6 Mg at 3.74 Å, where Mg had 6 Sb at 3.10 Å and 6 Mg at 3.73 Å.", "At a charge of 0 a carrier has a wide orbital, which in so small a cell gains up to 0.10 eV too much by exchange with itself, so it may be bound that much less.", "The 4f electrons of Tm are held in the core, so any band edge, level or trapping that they would bring is left out. At a charge of −1 the extra electrons spread widely from each of the search's usual starting structures that settled in PBEsol, whose conduction band lies too low. So four distorted starting structures were relaxed again at a k-point where that band lies 0.35 eV higher. None gave a settled structure with those electrons localised in the gap. A DX centre isn't ruled out.", "The remaining notes are on the crystal's structure and ground state.", "The crystal lies 7 meV per atom above another structure of this formula, one from the Materials Project in space group Ia-3."]}, "run_times": {"this_property": ["Our DFT code, r²SCAN single point, 2 runs (5 atoms): 3 s (100 k-points) and 4 s (320 k-points) on 4 vCPUs (AMD EPYC).", "Our DFT code, r²SCAN single point with band energies, 4 runs (5 atoms): from 4 s (240 k-points, bands at 12 k-points) to 7 s (240 k-points, bands at 118 k-points) on 4 vCPUs (AMD EPYC), summing to 23 s.", "Our DFT code, HSE06 single point with band energies (5 atoms, 144 k-points, bands at 2 k-points): 33 s on 16 vCPUs (AMD EPYC).", "Our DFT code, r²SCAN DFPT Γ-point phonons, permittivity and Born charges with their ground state (5 atoms, 144 k-points, 1,152-point k-mesh for the density and further k-points of its own for the field's response): 46 s on 16 vCPUs (AMD EPYC).", "pydefect, finite-size charge corrections, 13 runs: 2 to 3 s each on 4 vCPUs (AMD EPYC), summing to 31 s.", "Its runs, timed or not, include those on the perfect crystal, and the semilocal search for the defect's structures."]}}